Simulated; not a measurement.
{"formula": "Rh3Te2", "space_group": "P2_1/m", "property": "orbital make-up of the electronic states", "method": {"name": "r²SCAN, with Löwdin's projections of the states", "program": "our DFT code", "known_error": "In our tests on 61 crystals, our DFT code and VASP agreed within 0.05 eV on a centre and 1 point on a share nine times in ten, but another choice of orbitals often changes a share by 10 to 60% of itself, and typically moves a centre by 0.1 eV, or by 0.3 for an early metal's d and 0.7 for a metal's p."}, "notes": ["Our DFT code projects the states on free atoms' orbitals, made orthogonal by Löwdin's method, and our own script averages over energy, so counts and shares are approximate.", "A shell's centre is the mean energy of the middle 80% of its filled states, over all its element's atoms, and its marks are the means around their 10% and 90% points. Its count includes its share of the bonds, so a formally empty shell has one too.", "Energies are from the Fermi level, and states are counted down to −12 eV, or −17 for Te 5s and Te 5p. A shell may have gaps between its marks, so its centre is a mean and needn't be a level. Weight in a distant band can pull a mark far out, and the centre too.", "Densities of states are of both spins, and are converged to about 5%, except beside narrow peaks and in dips. Those at the Fermi level are averaged over about 0.1 eV, so beside a steep edge they take in its tail.", "The rest of the states lies in shells that aren't named, such as most elements' outer s, or in no orbital, as between the atoms. Most metals' empty p shells aren't projected on, so their neighbours' counts and shares take in part of that weight.", "These states are calculated without spin–orbit coupling, which would split Te 5p."], "structure": {"cell": {"a": 6.401, "b": 3.951, "c": 7.974, "beta": 95.45}, "sites": [["Rh", "2e", 0.0026, 0.25, 0.1264], ["Rh", "2e", 0.345, 0.25, 0.9005], ["Rh", "2e", 0.9959, 0.25, 0.627], ["Te", "2e", 0.7322, 0.25, 0.8602], ["Te", "2e", 0.7341, 0.25, 0.3561]], "relaxed_in": "r²SCAN", "starting_structure": "a calculated one from the Alexandria database"}, "values": {"filled_shells": {"Rh 4d": {"electrons_per_atom": 8.4, "centre_eV": -2.71, "lower_mark_eV": -5.3, "upper_mark_eV": -0.9}, "Te 5s": {"electrons_per_atom": 1.7, "centre_eV": -12.76, "lower_mark_eV": -13.5, "upper_mark_eV": -7.3}, "Te 5p": {"electrons_per_atom": 3.9, "centre_eV": -4.93, "lower_mark_eV": -6.6, "upper_mark_eV": -1.7}}, "states_at_the_fermi_level_per_eV_per_atom": 0.39, "mean_states_per_eV_per_atom_in_ranges_from_the_fermi_level": {"−1.5 to 0 eV": 0.91, "−0.3 to 0 eV": 0.46, "0 to 0.3 eV": 0.46, "0 to 1.5 eV": 0.65}, "shares_at_the_fermi_level_percent": {"Rh 4d": 64, "Te 5p": 27, "Te 5s": 2, "the rest": 7}, "states_at_the_fermi_level_per_eV_per_atom_of_its_element": {"Rh 4d": 0.41, "Te 5s": 0.022, "Te 5p": 0.26}}, "ground_state": {"method": "r²SCAN", "program": "our DFT code", "energy_above_hull_meV_per_atom": 9, "magnetic_order": "none"}, "notes_on_the_results": {"notes": ["Within 1.5 eV of the Fermi level the density of states, per eV and atom and averaged over about 0.1 eV, is highest (1.53) at −1.35 eV. Within 1.5 eV of the Fermi level it is lowest (0.39) at the Fermi level."]}, "run_times": {"this_property": ["Our DFT code, r²SCAN single point with density of states (10 atoms, 270 k-points, 1,683-point k-mesh for the density of states): 42 s on 16 vCPUs (AMD EPYC)."]}}